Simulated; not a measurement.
{"formula": "Sc2MnZn6", "space_group": "P-3m1", "property": "Bader charges", "method": {"name": "r²SCAN, with Bader's analysis of the density", "program": "our DFT code", "known_error": "In our tests on over 100 crystals, our DFT code's and VASP's mean charges of an element differed by 0.01 e in the median, and by about 0.3 e at most, in perchlorates, where our DFT code's match a calculation with all the electrons."}, "notes": ["A Bader charge is not an oxidation state: in a salt it's usually smaller, and in an alloy it also counts how the atoms share the space.", "Our own script averages the atoms' charges, and gives any maximum of the density on a bond between two like atoms of a non-metal or metalloid to those atoms.", "Electrons between the atoms, as in an electride, count as an atom's unless the density has a maximum there.", "The remaining notes are on the crystal's structure and ground state.", "r²SCAN can give a metal moments that are too large, or that the real one lacks, and can choose the wrong order."], "structure": {"cell": {"a": 5.431, "c": 5.746}, "sites": [["Sc", "2d", "1/3", "2/3", 0.1293], ["Mn", "1a", 0, 0, 0], ["Zn", "6i", 0.1769, 0.8231, 0.6674]], "relaxed_in": "r²SCAN", "starting_structure": "a calculated one from the Alexandria database"}, "values": {"mean_charges_e": {"Sc": 1.52, "Mn": -0.03, "Zn": -0.5}, "mean_basin_volumes_Å3": {"Sc": 12.4, "Mn": 16.4, "Zn": 17.6}}, "ground_state": {"method": "r²SCAN", "program": "our DFT code", "energy_above_hull_meV_per_atom": 67, "magnetic_order": "antiferromagnetic"}, "run_times": {"this_property": ["Our DFT code, r²SCAN single point with Bader charges (18 atoms, 405 k-points, spin-polarised): 50 s on 16 vCPUs (Intel Xeon)."]}}